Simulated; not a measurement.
{"formula": "Ba2PtSnO6", "space_group": "R-3m", "property": "infrared spectrum", "method": {"name": "r²SCAN, from the harmonic vibrations at Γ and the Born charges", "program": "dft", "known_error": "In our tests of r²SCAN on 200 measured infrared and Raman lines of 41 crystals, half of the frequencies were within 1.6% and nine in ten within 7%, soft ones worst, but no intensity was compared with a measurement."}, "notes": ["By symmetry, the optical modes are 7A1g + 9Eg, seen in Raman spectra alone; 8A2u + 10Eu, seen in infrared spectra alone; and 2A1u + 2A2g, seen in neither.", "Only a few kinds of bond are examined in naming a mode's motion, so it may also stretch others.", "The lines are at their harmonic, transverse frequencies, and a negative one is imaginary. Stability away from Γ wasn't calculated. Intensities are areas, averaged over directions and for a mole of the formula as it's written. A relative one has the largest as 100, and is null where symmetry forbids the line. Brackets give the direction of the field that is absorbed. Only the main shares of the kinetic energy are given.", "The values leave out spin–orbit coupling.", "The remaining notes are on the crystal's structure and ground state.", "In our tests on compounds of Rh, Ir, Pd, Pt or Au with oxygen or a halogen, the gap in r²SCAN was typically 30 to 50% narrower than HSE06's, which may itself be too wide."], "caution": "Some of these results are doubtful; see the notes after them.", "structure": {"cell": {"a": 5.838, "c": 29.654}, "sites": [["Ba", "6c", 0, 0, 0.1282], ["Ba", "6c", 0, 0, 0.2862], ["Pt", "3a", 0, 0, 0], ["Pt", "3b", 0, 0, 0.5], ["Sn", "6c", 0, 0, 0.4071], ["O", "18h", 0.1526, 0.8474, 0.4555], ["O", "18h", 0.1606, 0.8394, 0.0402]], "relaxed_in": "r²SCAN", "starting_structure": "a calculated one from the Alexandria database"}, "values": {"infrared_active_lines": 18, "strongest_line_cm-1": null, "as_calculated_for_the_unstable_structure": {"strongest_line_cm-1": 636, "its_intensity_km_per_mol": 2435, "total_intensity_km_per_mol": 7525, "highest_polar_longitudinal_frequency_cm-1": 782, "lines": [{"frequency_cm-1": -117, "symmetry": "Eg", "relative_intensity": null, "raman_active": true, "kinetic_energy": "O 95%"}, {"frequency_cm-1": -96, "symmetry": "A2g", "relative_intensity": null, "raman_active": false, "kinetic_energy": "O 100%"}, {"frequency_cm-1": 54, "symmetry": "A2u (∥ c)", "relative_intensity": 8, "raman_active": false, "kinetic_energy": "Ba 63%, Pt 16%"}, {"frequency_cm-1": 68, "symmetry": "A1g", "relative_intensity": null, "raman_active": true, "kinetic_energy": "Ba 96%"}, {"frequency_cm-1": 77, "symmetry": "Eu (⊥ c)", "relative_intensity": 0, "raman_active": false, "kinetic_energy": "Ba 44%, Pt 33%, O 21%"}, {"frequency_cm-1": 80, "symmetry": "A1g", "relative_intensity": null, "raman_active": true, "kinetic_energy": "Ba 98%"}, {"frequency_cm-1": 85, "symmetry": "Eg", "relative_intensity": null, "raman_active": true, "kinetic_energy": "Ba 89%"}, {"frequency_cm-1": 85, "symmetry": "A2u (∥ c)", "relative_intensity": 1, "raman_active": false, "kinetic_energy": "Ba 95%"}, {"frequency_cm-1": 102, "symmetry": "Eu (⊥ c)", "relative_intensity": 12, "raman_active": false, "kinetic_energy": "Ba 51%, Pt 37%"}, {"frequency_cm-1": 106, "symmetry": "Eg", "relative_intensity": null, "raman_active": true, "kinetic_energy": "Ba 98%"}, {"frequency_cm-1": 114, "symmetry": "Eu (⊥ c)", "relative_intensity": 10, "raman_active": false, "kinetic_energy": "Ba 63%, O 20%"}, {"frequency_cm-1": 158, "symmetry": "A2g", "relative_intensity": null, "raman_active": false, "kinetic_energy": "O 100%"}, {"frequency_cm-1": 170, "symmetry": "A1u", "relative_intensity": null, "raman_active": false, "kinetic_energy": "O 100%"}, {"frequency_cm-1": 174, "symmetry": "Eg", "relative_intensity": null, "raman_active": true, "kinetic_energy": "Sn 57%, O 34%"}, {"frequency_cm-1": 176, "symmetry": "A2u (∥ c)", "relative_intensity": 1, "raman_active": false, "kinetic_energy": "Pt 65%, O 26%"}, {"frequency_cm-1": 177, "symmetry": "Eu (⊥ c)", "relative_intensity": 4, "raman_active": false, "kinetic_energy": "O 75%, Pt 17%"}, {"frequency_cm-1": 207, "symmetry": "A1g", "relative_intensity": null, "raman_active": true, "kinetic_energy": "Sn 76%, O 24%"}, {"frequency_cm-1": 215, "symmetry": "Eu (⊥ c)", "relative_intensity": 11, "raman_active": false, "kinetic_energy": "O 55%, Sn 39%"}, {"frequency_cm-1": 241, "symmetry": "Eg", "relative_intensity": null, "raman_active": true, "kinetic_energy": "O 91%"}, {"frequency_cm-1": 246, "symmetry": "A2u (∥ c)", "relative_intensity": 19, "raman_active": false, "kinetic_energy": "O 45%, Sn 32%, Pt 23%"}, {"frequency_cm-1": 256, "symmetry": "A1u", "relative_intensity": null, "raman_active": false, "kinetic_energy": "O 100%"}, {"frequency_cm-1": 257, "symmetry": "Eu (⊥ c)", "relative_intensity": 4, "raman_active": false, "kinetic_energy": "Pt 43%, O 38%, Sn 19%"}, {"frequency_cm-1": 274, "symmetry": "A1g", "relative_intensity": null, "raman_active": true, "kinetic_energy": "O 85%"}, {"frequency_cm-1": 295, "symmetry": "Eg", "relative_intensity": null, "raman_active": true, "kinetic_energy": "O 80%, Sn 20%"}, {"frequency_cm-1": 298, "symmetry": "A2u (∥ c)", "relative_intensity": 0, "raman_active": false, "kinetic_energy": "Pt 40%, O 31%, Sn 28%"}, {"frequency_cm-1": 344, "symmetry": "Eu (⊥ c)", "relative_intensity": 10, "raman_active": false, "kinetic_energy": "O 90%"}, {"frequency_cm-1": 401, "symmetry": "Eu (⊥ c)", "relative_intensity": 14, "raman_active": false, "kinetic_energy": "O 95%", "motion": "stretches Sn–O"}, {"frequency_cm-1": 406, "symmetry": "Eg", "relative_intensity": null, "raman_active": true, "kinetic_energy": "O 96%", "motion": "stretches Sn–O"}, {"frequency_cm-1": 496, "symmetry": "A2u (∥ c)", "relative_intensity": 55, "raman_active": false, "kinetic_energy": "O 82%, Pt 16%", "motion": "stretches Sn–O and Pt–O"}, {"frequency_cm-1": 525, "symmetry": "A1g", "relative_intensity": null, "raman_active": true, "kinetic_energy": "O 90%", "motion": "stretches Sn–O"}, {"frequency_cm-1": 549, "symmetry": "Eu (⊥ c)", "relative_intensity": 30, "raman_active": false, "kinetic_energy": "O 87%", "motion": "stretches Pt–O"}, {"frequency_cm-1": 560, "symmetry": "Eg", "relative_intensity": null, "raman_active": true, "kinetic_energy": "O 100%", "motion": "stretches Pt–O"}, {"frequency_cm-1": 583, "symmetry": "A2u (∥ c)", "relative_intensity": 2, "raman_active": false, "kinetic_energy": "O 93%", "motion": "stretches Pt–O and Sn–O"}, {"frequency_cm-1": 599, "symmetry": "A1g", "relative_intensity": null, "raman_active": true, "kinetic_energy": "O 99%", "motion": "stretches Pt–O"}, {"frequency_cm-1": 636, "symmetry": "Eu (⊥ c)", "relative_intensity": 100, "raman_active": false, "kinetic_energy": "O 94%", "motion": "stretches Pt–O and Sn–O"}, {"frequency_cm-1": 732, "symmetry": "Eg", "relative_intensity": null, "raman_active": true, "kinetic_energy": "O 97%", "motion": "stretches Sn–O and Pt–O"}, {"frequency_cm-1": 744, "symmetry": "A2u (∥ c)", "relative_intensity": 27, "raman_active": false, "kinetic_energy": "O 95%", "motion": "stretches Pt–O and Sn–O"}, {"frequency_cm-1": 790, "symmetry": "A1g", "relative_intensity": null, "raman_active": true, "kinetic_energy": "O 98%", "motion": "stretches Sn–O and Pt–O"}]}}, "ground_state": {"method": "r²SCAN", "program": "dft", "energy_above_hull_meV_per_atom": 64, "magnetic_order": "none"}, "notes_on_the_results": {"notes": ["No line or strength counts as a value, since the structure is unstable.", "The Born charges, as means over directions and each element's atoms, are 2.88 for Ba, 2.74 for Pt, 4.56 for Sn and −2.18 for O. A line's dipole needn't follow from the mean Born charges, since their principal values run from 1.50 to 3.58 for Pt and from −4.39 to −1.34 for O.", "An imaginary frequency means that in r²SCAN the crystal would distort along that vibration. Moving the atoms along the vibration at 117i cm⁻¹ would lower the space group to C2/m, or further, depending on how its components are combined."]}, "run_times": {"this_property": ["r²SCAN DFPT Γ-point phonons, permittivity and Born charges with their ground state (20 atoms, 64 k-points, further k-points of its own for the field's response): 63 s on 16 vCPUs (Intel Xeon)."]}}